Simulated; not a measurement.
{"material": "Hf₅Ge₃ on InGaAs₂(001)", "family": "metallic compounds on III–V and II–VI semiconductors", "design": {"semiconductor": "InGaAs2", "face": "(001)", "contact": "Hf5Ge3"}, "name": "Hf₅Ge₃ on InGaAs₂(001)", "semiconductor": "InGaAs2", "semiconductor_face": "(001)", "contact": "Hf5Ge3", "contact_structure": "Mn₅Si₃ type", "contact_space_group": "P6_3/mcm", "spin": "none, so any magnetic order is left out", "terminating_element": null, "segregated_element": null, "method": "Periodic cells of alternating semiconductor and contact, each with two interfaces and its own orientation of the contact, which takes the strain. The learned potential PET-MAD chose each cell's endings and arrangement. Our DFT code then relaxed all but the semiconductor's middle in r²SCAN (PAW, 480 eV). A barrier joins r²SCAN's Fermi level to the bulk's HSE06 band edges through the electrostatic potential in that middle, with spin–orbit coupling in the valence edge. It and the interface energy are means of the cell's two interfaces. The interface energy is against the bulk semiconductor and the strained contact, whose strain energy is the learned potential's, at the chemical potentials given, which are in the middle of any range that is left free, and against the pure element for any added atoms. That with no reservoir has each cell at the potentials that favour it least, of those that the two crystals allow with the difference between the two mixed elements held as given. A relaxation has settled once its forces are under 0.12 eV/Å and the next step promises under 0.03 eV, or once they are under 0.35 eV/Å and two steps have gained under 0.03 eV.", "check_against_measurements": {"summary": "This method failed its comparison with measurements on such contacts. Against 47 published barriers of cleanly laid contacts on III–V crystals, nearly all pure metals and two on an antimony-covered face, it was 0.30 eV off (root mean square), and 0.19 eV too low on average. The difference between two contacts on one crystal was 0.22 eV off, which is worse than the 0.17 eV of predicting none, though the difference between two semiconductors under one metal did beat that. These compounds, the ordered alloys and interface energies are unchecked. So these values are this method's, and aren't known to be a real contact's.", "properties": {}}, "notes": ["arsenic's chemical potential is against its layers as r²SCAN relaxed them, which lie much further apart than in grey arsenic", "every interface is clean and at 0 K; the search lets the outer 3 to 4 Å of each crystal mix, which for a reactive metal can take up most or all of the contact, as that may be only 11 Å thick", "the search is short and can miss the lowest arrangement, and the barriers have no image lowering or band bending", "the k-mesh is shifted to leave out the zone's centre, so states at a band's very edge aren't sampled; a negative barrier means that the Fermi level lies in the band, and its size is rough", "VASP supplied the band edges' small steps from the k-mesh to the true extrema, and the spin–orbit shift", "the two mixed elements' chemical potentials differ as the energies of formation of InAs and GaAs do, or as nearly as the contact allows", "InGaAs₂ is an ordered crystal, which stands for the alloy with equal parts"], "caution": "Some of these results are doubtful; see the notes after them.", "electron_barrier_eV": -0.24, "hole_barrier_eV": 0.76, "hse06_band_gap_eV": 0.52, "interface_energy_J_per_m2": 0.28, "interface_energy_with_no_reservoir_J_per_m2": 0.97, "values_are": "means over the cells", "cells_without_a_result": 0, "barrier_standard_error_eV": 0.1, "barrier_standard_error_is": "from the 0.14 eV by which such a contact's cells usually scatter", "chemical_potentials_against_the_elements_eV": {"In": -0.36, "Ga": -0.49, "As": -0.36, "Hf": -0.59, "Ge": -0.98}, "cells": [{"contact_face": "(10-11)", "contact_strains_percent": [4.4, -6.0], "area_angstrom2": 69.0, "formula": "As36Ga16Ge15Hf32In16", "electron_barrier_eV": -0.33, "hole_barrier_eV": 0.85, "interface_energy_J_per_m2": 0.36, "rough_electron_barriers_at_the_semiconductors_upper_and_lower_faces_from_the_field_in_its_middle_eV": [-0.44, -0.23], "k_mesh": [4, 4, 1], "largest_force_eV_per_angstrom": 0.061, "relaxation_settled": true, "thickest_mixed_layer_angstrom": 1.8, "contact_atoms": 47, "contact_atoms_over_3.6_angstrom_from_the_semiconductors": 22, "structure_from_the_learned_potential": {"lattice_angstrom": [[-8.308, 0.0, 0.0], [-4.154, -8.308, 0.0], [0.774, -0.749, 37.688]], "species": ["Ge", "Hf", "Hf", "Hf", "Ge", "Hf", "Ge", "Hf", "Ge", "Hf", "Hf", "Hf", "As", "As", "As", "Hf", "Hf", "As", "In", "In", "As", "As", "In", "As", "In", "As", "Ga", "Ga", "Ga", "Ga", "As", "As", "As", "As", "In", "In", "In", "In", "As", "As", "As", "As", "Ga", "Ga", "Ga", "Ga", "As", "As", "As", "As", "In", "In", "In", "In", "As", "As", "As", "As", "Ga", "Ga", "Ga", "Ga", "As", "As", "As", "As", "In", "In", "In", "In", "As", "As", "As", "Ga", "As", "Ga", "Ga", "Hf", "Ga", "Hf", "As", "As", "Hf", "As", "As", "Hf", "Hf", "Ge", "Hf", "Hf", "Ge", "Hf", "Ge", "Hf", "Hf", "Ge", "Hf", "Hf", "Ge", "Hf", "Ge", "Hf", "Hf", "Ge", "Hf", "Ge", "Hf", "Hf", "Ge", "Hf", "Hf", "Ge", "Hf", "Hf", "Ge"], "cartesian_positions_angstrom": [[0.277, -1.631, -16.237], [-1.379, -3.852, -16.199], [-2.382, -0.83, -15.615], [-4.528, -5.135, -15.597], [-7.109, -4.369, -15.096], [-5.472, -2.221, -14.842], [-8.81, -7.916, -14.535], [-3.376, -8.04, -14.428], [-3.008, -3.18, -14.047], [-1.508, -5.545, -13.718], [-0.213, -2.709, -13.485], [-6.646, -6.602, -13.546], [-5.583, -8.807, -12.957], [-4.078, -5.986, -12.986], [-6.491, -1.343, -12.408], [-5.426, -3.838, -12.444], [-3.887, -1.115, -12.138], [-7.855, -4.88, -11.844], [-10.643, -6.15, -10.669], [-0.942, -2.47, -10.684], [-3.561, -3.322, -10.604], [-8.577, -7.933, -9.815], [-7.108, -5.772, -9.203], [-4.406, -6.258, -8.807], [-5.19, -2.231, -8.801], [0.425, -2.01, -8.528], [-8.164, -4.141, -7.327], [-4.129, -4.339, -7.254], [-4.216, -0.214, -7.31], [-0.045, 0.087, -7.338], [-2.0, -4.169, -6.013], [-6.169, -4.167, -5.859], [-6.266, 0.04, -5.946], [-2.136, -0.013, -5.993], [-10.385, -6.231, -4.323], [-6.231, -6.231, -4.323], [-6.231, -2.077, -4.323], [-2.077, -2.077, -4.323], [-8.308, -6.231, -2.726], [-4.154, -6.231, -2.726], [-4.154, -2.077, -2.726], [-8.308, -2.077, -2.726], [-8.308, -4.154, -1.363], [-4.154, -4.154, -1.363], [-4.154, 0.0, -1.363], [0.0, 0.0, -1.363], [-2.077, -4.154, 0.0], [-6.231, -4.154, 0.0], [-6.231, 0.0, 0.0], [-2.077, 0.0, 0.0], [-10.385, -6.231, 1.597], [-6.231, -6.231, 1.597], [-6.231, -2.077, 1.597], [-2.077, -2.077, 1.597], [-8.308, -6.231, 3.195], [-4.154, -6.231, 3.195], [-4.154, -2.077, 3.195], [-8.308, -2.077, 3.195], [-8.308, -4.154, 4.557], [-4.154, -4.154, 4.557], [-4.154, 0.0, 4.557], [0.0, 0.0, 4.557], [-2.103, -4.11, 5.966], [-6.202, -4.137, 5.964], [-6.261, -0.094, 5.91], [-2.038, 0.049, 5.932], [-10.585, -6.299, 7.395], [-1.985, -1.981, 7.538], [-6.076, -6.194, 7.567], [-6.13, -2.103, 7.614], [-8.405, -6.597, 8.803], [-4.02, -1.979, 9.243], [-8.211, -1.964, 9.227], [-8.54, -4.33, 9.539], [-4.1, -6.21, 9.45], [-3.112, -4.027, 10.134], [-4.133, -0.085, 10.78], [-9.814, -6.079, 11.301], [-7.009, -0.474, 11.777], [-8.838, -2.785, 11.852], [-7.239, -5.123, 11.831], [-1.654, -0.407, 12.16], [-4.652, -6.261, 12.171], [-3.019, -4.159, 12.746], [-4.728, -1.366, 13.132], [-7.805, -7.403, 13.393], [-5.864, -3.532, 13.467], [-10.558, -6.953, 13.978], [-8.915, -4.658, 14.075], [-2.493, -2.142, 14.442], [-7.962, -2.184, 14.555], [-4.741, -7.923, 14.697], [-6.343, -5.762, 15.025], [-3.716, -4.988, 15.47], [-5.742, -0.975, 15.628], [-3.085, -0.207, 16.206], [-8.91, -6.328, 16.261], [-6.952, -3.803, 16.673], [-9.856, -3.79, 16.644], [-0.584, -1.245, 17.019], [-11.44, -7.346, 17.07], [-5.741, -6.601, 17.713], [-3.776, -2.645, 17.759], [-6.401, -1.87, 18.404], [-8.93, -7.964, 18.462], [-7.965, -5.441, 18.849], [-10.876, -5.448, 18.846], [-8.933, -2.925, 19.227], [-2.241, -0.709, 19.252], [-12.072, -8.25, 19.901], [-5.719, -4.28, 19.928], [-3.103, -3.513, 20.572], [-4.742, -1.324, 20.624], [-6.956, -7.097, 20.992], [-9.847, -7.114, 21.099]]}, "structure_relaxed_in_r2scan": {"lattice_angstrom": [[-8.308, 0.0, 0.0], [-4.154, -8.308, 0.0], [0.793, -0.772, 37.697]], "species": ["Ge", "Hf", "Hf", "Hf", "Ge", "Hf", "Ge", "Hf", "Ge", "Hf", "Hf", "Hf", "As", "As", "As", "Hf", "Hf", "As", "In", "In", "As", "As", "In", "As", "In", "As", "Ga", "Ga", "Ga", "Ga", "As", "As", "As", "As", "In", "In", "In", "In", "As", "As", "As", "As", "Ga", "Ga", "Ga", "Ga", "As", "As", "As", "As", "In", "In", "In", "In", "As", "As", "As", "As", "Ga", "Ga", "Ga", "Ga", "As", "As", "As", "As", "In", "In", "In", "In", "As", "As", "As", "Ga", "As", "Ga", "Ga", "Hf", "Ga", "Hf", "As", "As", "Hf", "As", "As", "Hf", "Hf", "Ge", "Hf", "Hf", "Ge", "Hf", "Ge", "Hf", "Hf", "Ge", "Hf", "Hf", "Ge", "Hf", "Ge", "Hf", "Hf", "Ge", "Hf", "Ge", "Hf", "Hf", "Ge", "Hf", "Hf", "Ge", "Hf", "Hf", "Ge"], "cartesian_positions_angstrom": [[0.294, -1.637, -16.257], [-1.376, -3.838, -16.227], [-2.349, -0.847, -15.647], [-4.492, -5.076, -15.64], [-7.107, -4.336, -15.152], [-5.451, -2.208, -14.89], [-8.762, -7.924, -14.603], [-3.307, -8.033, -14.482], [-2.978, -3.182, -14.068], [-1.444, -5.538, -13.759], [-0.191, -2.711, -13.488], [-6.565, -6.606, -13.708], [-5.559, -8.791, -12.997], [-4.021, -5.997, -13.023], [-6.462, -1.354, -12.438], [-5.374, -3.847, -12.495], [-3.886, -1.02, -12.177], [-7.747, -4.945, -11.92], [-10.703, -6.021, -10.594], [-0.922, -2.497, -10.71], [-3.594, -3.242, -10.617], [-8.716, -7.967, -9.783], [-7.199, -5.817, -9.254], [-4.498, -6.245, -8.78], [-5.201, -2.259, -8.768], [0.413, -2.009, -8.524], [-8.191, -4.164, -7.361], [-4.171, -4.34, -7.212], [-4.216, -0.242, -7.288], [-0.048, 0.09, -7.332], [-2.016, -4.167, -5.993], [-6.219, -4.169, -5.832], [-6.276, 0.043, -5.928], [-2.129, -0.009, -5.964], [-10.385, -6.231, -4.323], [-6.231, -6.231, -4.323], [-6.231, -2.077, -4.323], [-2.077, -2.077, -4.323], [-8.308, -6.231, -2.726], [-4.154, -6.231, -2.726], [-4.154, -2.077, -2.726], [-8.308, -2.077, -2.726], [-8.308, -4.154, -1.363], [-4.154, -4.154, -1.363], [-4.154, 0.0, -1.363], [0.0, 0.0, -1.363], [-2.077, -4.154, 0.0], [-6.231, -4.154, 0.0], [-6.231, 0.0, 0.0], [-2.077, 0.0, 0.0], [-10.385, -6.231, 1.597], [-6.231, -6.231, 1.597], [-6.231, -2.077, 1.597], [-2.077, -2.077, 1.597], [-8.308, -6.231, 3.195], [-4.154, -6.231, 3.195], [-4.154, -2.077, 3.195], [-8.308, -2.077, 3.195], [-8.308, -4.154, 4.557], [-4.154, -4.154, 4.557], [-4.154, 0.0, 4.557], [0.0, 0.0, 4.557], [-2.109, -4.104, 5.949], [-6.206, -4.155, 5.942], [-6.26, -0.088, 5.897], [-2.04, 0.088, 5.927], [-10.567, -6.288, 7.405], [-1.974, -1.959, 7.525], [-6.052, -6.17, 7.633], [-6.163, -2.123, 7.595], [-8.403, -6.57, 8.806], [-4.048, -1.964, 9.193], [-8.23, -1.932, 9.2], [-8.511, -4.31, 9.545], [-4.038, -6.196, 9.497], [-3.161, -3.97, 10.207], [-4.516, -0.175, 10.81], [-9.856, -6.117, 11.291], [-7.075, -0.491, 11.764], [-8.952, -2.864, 11.829], [-7.226, -5.116, 11.824], [-1.535, -0.438, 12.287], [-4.699, -6.246, 12.266], [-3.053, -4.151, 12.787], [-4.663, -1.386, 13.115], [-7.75, -7.409, 13.364], [-5.862, -3.521, 13.489], [-10.512, -6.975, 14.008], [-8.91, -4.681, 14.038], [-2.466, -2.151, 14.462], [-7.959, -2.181, 14.56], [-4.69, -7.917, 14.766], [-6.32, -5.766, 15.016], [-3.688, -5.0, 15.501], [-5.725, -0.976, 15.598], [-3.052, -0.201, 16.213], [-8.882, -6.332, 16.26], [-6.947, -3.808, 16.674], [-9.824, -3.791, 16.641], [-0.571, -1.258, 17.032], [-11.399, -7.377, 17.088], [-5.694, -6.613, 17.708], [-3.753, -2.641, 17.73], [-6.39, -1.853, 18.386], [-8.896, -7.976, 18.454], [-7.93, -5.451, 18.838], [-10.836, -5.455, 18.831], [-8.881, -2.934, 19.228], [-2.222, -0.738, 19.248], [-12.074, -8.253, 19.936], [-5.681, -4.272, 19.889], [-3.066, -3.497, 20.526], [-4.732, -1.337, 20.604], [-6.948, -7.106, 20.968], [-9.822, -7.127, 21.078]]}}, {"contact_face": "(11-21)", "contact_strains_percent": [-3.6, -4.7], "area_angstrom2": 86.3, "formula": "As46Ga20Ge18Hf40In20", "electron_barrier_eV": -0.15, "hole_barrier_eV": 0.67, "interface_energy_J_per_m2": 0.19, "rough_electron_barriers_at_the_semiconductors_upper_and_lower_faces_from_the_field_in_its_middle_eV": [-0.04, -0.26], "k_mesh": [4, 4, 1], "largest_force_eV_per_angstrom": 0.075, "relaxation_settled": true, "thickest_mixed_layer_angstrom": 2.7, "contact_atoms": 58, "contact_atoms_over_3.6_angstrom_from_the_semiconductors": 26, "structure_from_the_learned_potential": {"lattice_angstrom": [[4.154, 8.308, 0.0], [-8.308, 4.154, 0.0], [1.166, 1.8, 37.012]], "species": ["Ge", "Ge", "Ge", "Hf", "Hf", "Ge", "Ge", "Hf", "Ge", "Hf", "Hf", "Hf", "Hf", "As", "Hf", "Hf", "Hf", "As", "As", "As", "As", "In", "Hf", "Hf", "In", "In", "In", "As", "As", "As", "As", "As", "In", "Ga", "Ga", "Ga", "Ga", "Ga", "As", "As", "As", "As", "As", "In", "In", "In", "In", "In", "As", "As", "As", "As", "As", "Ga", "Ga", "Ga", "Ga", "Ga", "As", "As", "As", "As", "As", "In", "In", "In", "In", "In", "As", "As", "As", "As", "As", "Ga", "Ga", "Ga", "Ga", "Ga", "As", "As", "As", "As", "As", "In", "In", "In", "In", "In", "As", "As", "As", "As", "As", "Ga", "Ga", "Ga", "Ga", "Ga", "As", "As", "As", "As", "As", "Hf", "As", "Hf", "Hf", "Hf", "Hf", "Hf", "Hf", "Hf", "Ge", "Ge", "Ge", "Hf", "Hf", "Ge", "Ge", "Ge", "Hf", "Hf", "Hf", "Hf", "Hf", "Hf", "Hf", "Hf", "Ge", "Ge", "Ge", "Hf", "Hf", "Ge", "Ge", "Ge", "Hf", "Hf", "Hf", "Hf", "Hf", "Hf", "Hf", "Hf"], "cartesian_positions_angstrom": [[2.205, 5.235, -15.545], [-2.778, 3.587, -15.59], [-7.667, 5.752, -15.258], [-5.09, 4.841, -15.259], [3.28, 7.634, -15.199], [-2.477, 10.92, -15.087], [0.91, 9.026, -14.987], [-1.591, 8.268, -15.014], [-4.085, 7.45, -14.955], [-2.394, 5.673, -13.687], [-1.407, 1.991, -13.47], [-6.318, 7.267, -13.428], [0.771, 6.66, -13.565], [-0.286, 4.318, -13.156], [-0.396, 10.752, -13.327], [-3.975, 9.586, -13.203], [-7.113, 4.286, -12.866], [-4.638, 5.105, -12.578], [2.879, 7.805, -12.364], [-1.493, 8.036, -12.261], [-5.571, 8.606, -11.247], [-2.649, 3.417, -11.025], [0.233, 4.119, -10.496], [0.694, 8.924, -11.069], [-2.21, 10.793, -10.542], [-2.26, 6.2, -10.302], [-6.375, 5.587, -10.238], [-0.129, 6.115, -8.635], [-0.003, 10.33, -8.889], [-0.28, 2.13, -8.776], [-3.938, 10.422, -8.528], [-4.292, 6.262, -8.699], [2.203, 6.761, -9.798], [-4.119, 4.163, -7.381], [-4.189, 8.31, -7.256], [0.074, 0.054, -7.242], [-0.048, 4.022, -7.215], [-0.006, 8.376, -7.304], [-6.154, 4.178, -5.938], [2.053, 4.157, -5.917], [2.093, 8.315, -5.962], [-2.121, 4.137, -5.931], [-2.08, 8.291, -5.945], [-2.077, 10.385, -4.323], [-6.231, 6.231, -4.323], [2.077, 6.231, -4.323], [-2.077, 2.077, -4.323], [-2.077, 6.231, -4.323], [-4.154, 2.077, -2.726], [-4.154, 6.231, -2.726], [-4.154, 10.385, -2.726], [0.0, 2.077, -2.726], [0.0, 6.231, -2.726], [-4.154, 4.154, -1.363], [-4.154, 8.308, -1.363], [0.0, 0.0, -1.363], [0.0, 4.154, -1.363], [0.0, 8.308, -1.363], [-6.231, 4.154, 0.0], [2.077, 4.154, 0.0], [2.077, 8.308, 0.0], [-2.077, 4.154, 0.0], [-2.077, 8.308, 0.0], [-2.077, 10.385, 1.597], [-6.231, 6.231, 1.597], [2.077, 6.231, 1.597], [-2.077, 2.077, 1.597], [-2.077, 6.231, 1.597], [-4.154, 2.077, 3.195], [-4.154, 6.231, 3.195], [-4.154, 10.385, 3.195], [0.0, 2.077, 3.195], [0.0, 6.231, 3.195], [-4.154, 4.154, 4.557], [-4.154, 8.308, 4.557], [0.0, 0.0, 4.557], [0.0, 4.154, 4.557], [0.0, 8.308, 4.557], [-6.23, 4.088, 5.965], [2.067, 4.081, 5.898], [2.066, 8.35, 5.88], [-2.082, 4.147, 5.973], [-2.05, 8.379, 5.952], [2.202, 6.223, 7.337], [-1.933, 6.294, 7.492], [-6.345, 6.168, 7.53], [-2.166, 2.046, 7.57], [-2.049, 10.386, 7.693], [-4.122, 6.393, 8.938], [0.247, 6.216, 9.016], [-0.13, 1.826, 9.166], [-4.252, 10.436, 9.172], [0.002, 10.33, 9.422], [-3.832, 4.363, 10.222], [0.048, 4.022, 10.215], [-4.481, 8.327, 10.409], [0.712, 7.993, 10.732], [3.51, 8.139, 10.767], [-1.748, 5.314, 11.359], [-6.394, 7.23, 11.691], [-5.6, 4.428, 11.922], [-2.801, 9.047, 12.207], [-2.112, 2.361, 12.376], [-0.442, 10.073, 12.512], [0.997, 5.926, 13.059], [-3.299, 11.511, 13.235], [2.076, 8.163, 13.212], [-1.276, 7.057, 13.309], [-3.321, 4.604, 13.322], [-0.173, 3.728, 13.358], [-5.127, 8.887, 13.495], [-6.012, 5.981, 14.165], [-0.158, 1.168, 14.665], [-3.624, 6.89, 14.723], [-5.14, 3.299, 14.919], [-2.51, 9.399, 15.074], [-2.556, 2.483, 15.118], [0.082, 8.55, 15.131], [-1.462, 4.884, 15.518], [-4.81, 10.683, 15.537], [0.952, 5.914, 15.938], [0.31, 2.818, 16.738], [-4.979, 7.974, 16.762], [2.336, 8.708, 16.731], [-1.822, 7.328, 16.745], [-3.995, 4.913, 16.787], [-6.984, 3.927, 16.768], [-0.457, 10.131, 17.459], [-2.983, 9.527, 17.925], [-2.216, 2.84, 17.943], [0.424, 7.496, 18.299], [3.019, 6.691, 18.427], [-1.162, 5.283, 18.418], [1.43, 4.485, 18.526], [-0.023, 0.813, 18.882], [-3.5, 6.566, 18.884], [-5.988, 5.981, 19.412], [-2.526, 11.217, 20.002], [-3.574, 3.918, 20.03], [-4.672, 8.773, 20.082], [-0.392, 3.264, 20.094], [1.665, 9.082, 20.061], [-1.528, 8.066, 20.056], [0.928, 6.063, 20.98]]}, "structure_relaxed_in_r2scan": {"lattice_angstrom": [[4.154, 8.308, 0.0], [-8.308, 4.154, 0.0], [1.134, 1.738, 37.017]], "species": ["Ge", "Ge", "Ge", "Hf", "Hf", "Ge", "Ge", "Hf", "Ge", "Hf", "Hf", "Hf", "Hf", "As", "Hf", "Hf", "Hf", "As", "As", "As", "As", "In", "Hf", "Hf", "In", "In", "In", "As", "As", "As", "As", "As", "In", "Ga", "Ga", "Ga", "Ga", "Ga", "As", "As", "As", "As", "As", "In", "In", "In", "In", "In", "As", "As", "As", "As", "As", "Ga", "Ga", "Ga", "Ga", "Ga", "As", "As", "As", "As", "As", "In", "In", "In", "In", "In", "As", "As", "As", "As", "As", "Ga", "Ga", "Ga", "Ga", "Ga", "As", "As", "As", "As", "As", "In", "In", "In", "In", "In", "As", "As", "As", "As", "As", "Ga", "Ga", "Ga", "Ga", "Ga", "As", "As", "As", "As", "As", "Hf", "As", "Hf", "Hf", "Hf", "Hf", "Hf", "Hf", "Hf", "Ge", "Ge", "Ge", "Hf", "Hf", "Ge", "Ge", "Ge", "Hf", "Hf", "Hf", "Hf", "Hf", "Hf", "Hf", "Hf", "Ge", "Ge", "Ge", "Hf", "Hf", "Ge", "Ge", "Ge", "Hf", "Hf", "Hf", "Hf", "Hf", "Hf", "Hf", "Hf"], "cartesian_positions_angstrom": [[2.222, 5.284, -15.615], [-2.76, 3.642, -15.606], [-7.654, 5.809, -15.301], [-5.075, 4.907, -15.3], [3.277, 7.692, -15.252], [-2.473, 10.987, -15.118], [0.908, 9.108, -14.992], [-1.596, 8.371, -14.965], [-4.065, 7.505, -14.979], [-2.429, 5.698, -13.686], [-1.348, 2.07, -13.524], [-6.322, 7.333, -13.465], [0.813, 6.68, -13.665], [-0.281, 4.401, -13.122], [-0.375, 10.867, -13.332], [-4.035, 9.667, -13.252], [-7.107, 4.338, -12.866], [-4.688, 5.206, -12.608], [2.858, 7.866, -12.462], [-1.337, 8.05, -12.267], [-5.578, 8.679, -11.274], [-2.573, 3.521, -11.168], [0.243, 4.112, -10.454], [0.798, 9.101, -11.086], [-2.13, 10.867, -10.57], [-2.243, 6.237, -10.358], [-6.444, 5.646, -10.267], [-0.137, 6.137, -8.62], [0.016, 10.312, -8.832], [-0.301, 2.15, -8.716], [-3.932, 10.437, -8.577], [-4.296, 6.238, -8.736], [2.187, 6.852, -9.821], [-4.114, 4.136, -7.398], [-4.19, 8.309, -7.321], [0.082, 0.037, -7.248], [-0.03, 4.071, -7.2], [-0.052, 8.385, -7.27], [-6.147, 4.172, -5.928], [2.072, 4.159, -5.918], [2.089, 8.309, -5.954], [-2.12, 4.141, -5.914], [-2.124, 8.285, -5.919], [-2.077, 10.385, -4.323], [-6.231, 6.231, -4.323], [2.077, 6.231, -4.323], [-2.077, 2.077, -4.323], [-2.077, 6.231, -4.323], [-4.154, 2.077, -2.726], [-4.154, 6.231, -2.726], [-4.154, 10.385, -2.726], [0.0, 2.077, -2.726], [0.0, 6.231, -2.726], [-4.154, 4.154, -1.363], [-4.154, 8.308, -1.363], [0.0, 0.0, -1.363], [0.0, 4.154, -1.363], [0.0, 8.308, -1.363], [-6.231, 4.154, 0.0], [2.077, 4.154, 0.0], [2.077, 8.308, 0.0], [-2.077, 4.154, 0.0], [-2.077, 8.308, 0.0], [-2.077, 10.385, 1.597], [-6.231, 6.231, 1.597], [2.077, 6.231, 1.597], [-2.077, 2.077, 1.597], [-2.077, 6.231, 1.597], [-4.154, 2.077, 3.195], [-4.154, 6.231, 3.195], [-4.154, 10.385, 3.195], [0.0, 2.077, 3.195], [0.0, 6.231, 3.195], [-4.154, 4.154, 4.557], [-4.154, 8.308, 4.557], [0.0, 0.0, 4.557], [0.0, 4.154, 4.557], [0.0, 8.308, 4.557], [-6.228, 4.092, 5.948], [2.069, 4.088, 5.885], [2.073, 8.352, 5.873], [-2.083, 4.152, 5.956], [-2.053, 8.392, 5.932], [2.188, 6.224, 7.347], [-1.931, 6.303, 7.475], [-6.354, 6.173, 7.521], [-2.131, 2.052, 7.571], [-2.029, 10.391, 7.691], [-4.13, 6.41, 8.924], [0.223, 6.218, 9.013], [-0.103, 1.825, 9.179], [-4.237, 10.43, 9.148], [0.034, 10.351, 9.374], [-3.862, 4.369, 10.212], [0.039, 4.029, 10.24], [-4.479, 8.335, 10.415], [0.717, 7.985, 10.742], [3.494, 8.096, 10.784], [-1.777, 5.338, 11.319], [-6.383, 7.278, 11.729], [-5.584, 4.332, 11.938], [-2.814, 9.041, 12.209], [-2.141, 2.363, 12.35], [-0.464, 10.063, 12.554], [0.989, 5.91, 13.032], [-3.336, 11.516, 13.231], [2.05, 8.15, 13.223], [-1.294, 7.022, 13.319], [-3.333, 4.605, 13.287], [-0.204, 3.709, 13.377], [-5.115, 8.91, 13.518], [-6.006, 5.945, 14.103], [-0.175, 1.177, 14.661], [-3.632, 6.887, 14.719], [-5.161, 3.303, 14.952], [-2.525, 9.4, 15.051], [-2.574, 2.496, 15.108], [0.067, 8.562, 15.151], [-1.487, 4.904, 15.506], [-4.834, 10.712, 15.526], [0.936, 5.902, 15.906], [0.288, 2.828, 16.709], [-4.99, 7.992, 16.731], [2.314, 8.713, 16.72], [-1.826, 7.336, 16.722], [-4.006, 4.931, 16.759], [-7.015, 3.94, 16.758], [-0.469, 10.133, 17.513], [-3.008, 9.534, 17.901], [-2.225, 2.849, 17.932], [0.412, 7.493, 18.3], [2.997, 6.696, 18.42], [-1.175, 5.291, 18.394], [1.413, 4.492, 18.488], [-0.052, 0.823, 18.865], [-3.519, 6.584, 18.85], [-6.002, 5.975, 19.395], [-2.538, 11.209, 19.99], [-3.597, 3.926, 20.013], [-4.702, 8.772, 20.075], [-0.412, 3.276, 20.083], [1.637, 9.095, 20.044], [-1.539, 8.055, 20.04], [0.899, 6.077, 20.972]]}}], "notes_on_the_results": {"notes": ["in cells 1 and 2 the two interfaces together are rich in the semiconductor's anions, as the search could choose among a face's endings and add atoms; a real contact with fewer to draw on could have another barrier", "at electron barriers under 0.17 eV the Fermi level is inside r²SCAN's own conduction band, whose electrons may hold the barrier up", "in all of its cells the two crystals have mixed, so the interface isn't abrupt: the barrier there is that of the mixed layer found, and not of the contact's own crystal and face, and the interface energy includes the heat of that reaction, as far as this thin cell and short search let it go", "the search could add or remove atoms at the chemical potentials given, as if from a reservoir, and the interface energy includes what that gained; had the two crystals been their only source, with pure elements left over or the alloy's proportions shifted, the same cells would give 0.97 J/m², or less if those elements reacted in turn", "along (001) this ordered alloy is a stack of pure planes, and the search tried only three of each face's four endings, so which parent compound's layer meets the contact, and a surplus of up to a plane, may come from that limit or from only a slight preference", "the calculated gap is 0.2 to 0.4 eV narrower than the measured one"]}, "run_times": ["structure search with the learned potential PET-MAD, 2 runs (115 to 144 atoms): 714 to 770 s each on 16 vCPUs (AMD EPYC).", "r²SCAN relaxation in our DFT code, 2 runs (115 to 144 atoms): 331 to 515 s each on 16 vCPUs (AMD EPYC).", "r²SCAN single point in our DFT code (115 atoms): 1,066 s on 16 vCPUs (AMD EPYC).", "r²SCAN single point in our DFT code (144 atoms): 328 s on 60 vCPUs (Intel Xeon)."]}